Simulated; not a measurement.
{"material": "amorphous SiO₂/largely crystalline HfO₂ with an oxide layer of 50% Dy and 50% W", "family": "dipole layers between amorphous silica and largely crystalline hafnia", "design": {"dopant": "Dy", "codopant": "W", "share": 50}, "added_cations_1e14_per_cm2": {"Dy": 3.63, "W": 3.63}, "method": "Learned potentials made this structure. NEP89 quenched the two films, and PET-MAD relaxed them, and then, with every mass set to 25 u, melted the middle of the stack at 5000 K, held it at 3200 K for 4.5 ps, cooled it to 1400 K in 9 ps and then to 100 K, and relaxed it. r²SCAN in our DFT code at 500 eV (PAW, Γ point, dipole correction) then relaxed it for up to 12 steps, towards 0.12 eV/Å. Atoms tagged 0 stayed where the potentials put them, and those tagged 2 moved as one body. The undoped stacks' and crystalline oxides' values were calculated beforehand in our DFT code, with the same PAW files. A threshold shift is the vacuum step of a blank, which is the same stack with a layer of HfO₂, less this stack's. The learned potential is poor for open 4f shells, so it melted Y in place of Dy, and only the DFT relaxation tells the two apart. There Dy is trivalent, with its 4f electrons held in the core, so their levels are left out of the gap.", "check_against_measurements": "This method missed its check: for six elements, differences between mean shifts were 0.32 V off, where 0.25 was allowed and predicting no change gives 0.44. That supports a large change's direction, and not its size. The other quantities are unchecked. Measured with Dy alone, in other stacks: about −0.25 V from a 1 nm cap, of which an unknown share reached the interface (Van Elshocht et al., Journal of Vacuum Science and Technology B 27, 209, 2009). No measured shift was compared for W.", "limits": "There is no silicon channel, gate metal or fixed charge, and the layer was put at the interface by hand. The potentials have no explicit long-range electrostatics. PET-MAD's energies favour large dipoles more than r²SCAN's do, so it probably exaggerates differences between layers. The slab's free faces can set its gap. The melt's height is fixed by an assumed volume for each oxide, which the added thickness mostly repeats.", "note": "This is one small glass. Its step scatters from glass to glass by 0.6 to 1.2 V, depending on the layer, so only the mean of many is a prediction. A state's shares are as our DFT code divides it among the atoms, and another division would give other shares.", "caution": "Some of these results are doubtful; see the notes after them.", "zero_of_the_shifts": "The blank only adds HfO₂ to HfO₂, which should shift nothing, yet its vacuum step lies 0.26 ± 0.05 V from that of the stack with no layer, for an unknown cause. So the zero of these shifts is unsure by about that much, and those from the blank were mostly more negative than the measured ones.", "threshold_shift_of_all_cells_V": {"mean": -0.297, "standard_error": 0.073, "cells": 128, "mean_from_the_stack_with_no_layer": -0.032}, "r2SCAN": {"vacuum_step_hafnia_less_silica_eV": -1.104, "slab_gap_eV": 3.039, "highest_filled_state_shares": {"O": 0.94, "Si": 0.0, "Hf": 0.05, "W": 0.01, "Dy": 0.0}, "lowest_empty_state_shares": {"O": 0.39, "Si": 0.01, "Hf": 0.01, "W": 0.57, "Dy": 0.01}, "threshold_shift_V": -0.725, "largest_force_left_eV_per_angstrom": 0.195, "dopants": {"Dy": {"effective_coordination_number": 5.33, "oxygen_bond_angstrom": 2.245, "share_of_its_oxygens_on_Si": 0.1, "share_of_its_oxygens_on_Hf": 0.75}, "W": {"effective_coordination_number": 4.26, "oxygen_bond_angstrom": 1.823, "share_of_its_oxygens_on_Si": 0.28, "share_of_its_oxygens_on_Hf": 0.44}}, "Si_O_Si_bridges": 44, "oxygens_on_one_Si": 8, "O_O_bonds": 0}, "structure_from_the_learned_potentials": {"cell_angstrom": [10.5, 10.5, 30.0], "elements": "O O Si O O Si O O O O Si Si O Si O O Si Si Si O Si O O O Si Si O O O O Si Si O O O O Si O O O O O Si O Si Si O Si O O O O Si O O O O O O O O Si O Si Si Si O O Si O O O O O Hf O O O O O O Hf Hf Hf Hf O Hf Hf O O O O O O O Hf O Hf O O O O O O Hf O Hf Hf O O Hf O Hf O O O O O Hf Hf Hf O O Hf O O O Hf O O O Hf Hf O O Hf O O O O Hf Hf O O O W W O O O W O O O O O O O W O O Dy O O Dy Dy Dy O O O", "tags": "10011100110111100111001010010100011010000001010000110001011001111111010121122121211112211111222221211221122211222122111111112222111221221211222211111111111111111111111111", "positions_angstrom": [[2.723, 3.206, 11.941], [4.109, 6.675, 7.426], [1.584, 4.051, 7.949], [6.515, 7.913, 12.164], [8.692, 3.336, 9.623], [8.438, 3.988, 11.075], [2.352, 7.379, 5.673], [8.678, 5.124, 7.566], [2.602, 1.749, 9.787], [6.918, 4.631, 11.043], [1.629, 8.667, 6.394], [0.238, 5.84, 12.19], [0.862, 9.232, 12.931], [1.913, 8.701, 9.583], [5.986, 2.27, 12.82], [1.655, 8.47, 8.02], [7.398, 9.168, 8.482], [3.114, 6.59, 11.482], [7.379, 9.219, 11.64], [5.495, 6.341, 14.146], [3.836, 0.393, 6.251], [2.869, 3.189, 7.481], [1.868, 5.767, 12.139], [0.127, 3.354, 7.785], [5.268, 7.679, 13.23], [7.943, 5.652, 6.202], [7.91, 9.407, 5.382], [0.567, 9.287, 10.315], [6.96, 10.434, 7.562], [2.422, 7.316, 10.225], [5.672, 6.67, 7.846], [6.789, 10.482, 5.941], [5.194, 10.15, 5.701], [3.146, 9.692, 9.819], [6.59, 10.423, 12.318], [5.534, 3.272, 6.608], [10.383, 8.818, 11.715], [0.074, 8.82, 5.906], [6.182, 8.06, 8.542], [6.534, 6.389, 6.515], [7.602, 4.289, 5.33], [2.514, 9.981, 5.999], [3.943, 3.288, 6.252], [4.914, 0.865, 10.6], [9.007, 8.393, 6.108], [5.329, 0.911, 12.19], [3.984, 0.674, 7.857], [2.973, 6.073, 6.42], [8.116, 2.613, 7.233], [3.692, 1.853, 5.497], [8.439, 2.934, 12.304], [1.938, 4.244, 9.55], [9.042, 3.619, 8.081], [3.614, 4.779, 5.598], [7.008, 1.477, 5.297], [4.446, 5.771, 11.048], [8.846, 6.849, 5.555], [7.962, 6.229, 15.627], [6.894, 4.116, 14.243], [8.65, 8.45, 7.706], [5.913, 5.393, 8.814], [3.723, 0.644, 9.474], [8.2, 1.901, 14.7], [7.4, 2.73, 13.526], [2.942, 3.231, 10.369], [5.484, 4.801, 10.258], [10.248, 7.237, 11.588], [4.546, 3.503, 10.014], [7.038, 2.917, 6.067], [7.582, 9.469, 10.044], [1.665, 5.462, 7.171], [4.118, 0.585, 13.238], [0.474, 5.976, 24.697], [9.031, 5.984, 20.964], [2.574, 4.234, 20.488], [8.114, 7.718, 22.688], [5.393, 0.722, 22.883], [0.028, 7.91, 15.146], [8.158, 2.466, 24.642], [3.915, 7.664, 18.977], [0.468, 2.477, 24.702], [2.75, 0.733, 20.607], [2.557, 7.762, 20.424], [0.027, 6.004, 19.163], [5.073, 5.983, 19.033], [0.466, 9.479, 24.703], [6.866, 4.217, 24.27], [8.078, 7.898, 20.545], [3.542, 1.339, 15.752], [6.863, 2.294, 20.783], [6.105, 0.593, 15.512], [6.466, 7.234, 19.576], [8.114, 4.215, 22.684], [8.158, 9.463, 24.648], [5.393, 4.222, 22.88], [1.616, 7.728, 24.274], [0.143, 0.724, 22.886], [10.426, 2.571, 19.014], [2.864, 7.734, 22.687], [4.057, 2.574, 21.072], [9.247, 7.727, 18.956], [8.114, 0.714, 22.69], [5.393, 7.725, 22.882], [9.362, 2.538, 21.003], [5.37, 2.551, 19.475], [0.141, 7.727, 22.887], [4.278, 2.473, 23.169], [6.864, 7.718, 24.272], [9.316, 9.459, 21.137], [1.618, 9.692, 20.087], [1.614, 0.727, 24.277], [8.163, 5.962, 24.643], [9.529, 2.472, 23.171], [6.525, 1.191, 18.382], [5.717, 2.47, 24.697], [2.909, 9.479, 24.647], [5.323, 5.944, 16.945], [1.528, 2.348, 20.392], [8.03, 4.108, 20.611], [10.406, 2.066, 15.734], [7.247, 1.908, 16.635], [9.638, 0.665, 19.221], [6.366, 4.438, 19.552], [8.194, 0.674, 20.586], [2.865, 4.225, 22.684], [2.914, 5.977, 24.638], [2.912, 2.48, 24.645], [9.531, 5.971, 23.17], [3.979, 0.996, 19.04], [1.321, 4.284, 18.758], [3.998, 5.857, 20.878], [9.527, 9.474, 23.174], [6.863, 0.717, 24.274], [4.584, 9.49, 16.917], [5.721, 5.971, 24.694], [4.281, 5.974, 23.165], [1.315, 7.535, 18.833], [0.143, 4.222, 22.886], [9.536, 4.037, 15.559], [6.946, 9.662, 20.295], [1.619, 4.225, 24.272], [4.277, 9.474, 23.172], [5.716, 9.47, 24.7], [2.864, 0.731, 22.69], [2.5, 9.356, 15.239], [4.518, 10.299, 15.369], [9.647, 5.798, 15.488], [4.161, 4.136, 15.191], [10.466, 6.043, 17.064], [9.253, 4.259, 19.043], [5.69, 4.977, 15.433], [3.792, 7.62, 12.546], [9.793, 4.837, 11.342], [6.266, 3.569, 16.703], [4.001, 9.479, 21.018], [10.411, 10.278, 16.269], [1.403, 5.928, 20.756], [5.147, 8.881, 14.304], [0.805, 9.488, 14.803], [8.911, 9.328, 12.149], [3.93, 4.033, 18.836], [2.744, 3.131, 17.058], [10.354, 5.724, 13.748], [9.059, 2.196, 17.301], [0.138, 9.365, 18.441], [5.186, 9.488, 19.078], [2.623, 2.215, 13.768], [0.792, 0.926, 14.243], [1.075, 1.857, 17.488], [1.486, 3.259, 15.327]]}, "structure_after_r2SCAN": {"cell_angstrom": [10.5, 10.5, 30.0], "elements": "O O Si O O Si O O O O Si Si O Si O O Si Si Si O Si O O O Si Si O O O O Si Si O O O O Si O O O O O Si O Si Si O Si O O O O Si O O O O O O O O Si O Si Si Si O O Si O O O O O Hf O O O O O O Hf Hf Hf Hf O Hf Hf O O O O O O O Hf O Hf O O O O O O Hf O Hf Hf O O Hf O Hf O O O O O Hf Hf Hf O O Hf O O O Hf O O O Hf Hf O O Hf O O O O Hf Hf O O O W W O O O W O O O O O O O W O O Dy O O Dy Dy Dy O O O", "tags": "10011100110111100111001010010100011010000001010000110001011001111111010121122121211112211111222221211221122211222122111111112222111221221211222211111111111111111111111111", "positions_angstrom": [[2.766, 3.329, 11.912], [4.109, 6.675, 7.426], [1.584, 4.051, 7.949], [6.545, 7.947, 12.093], [8.643, 3.334, 9.619], [8.418, 4.068, 11.041], [2.352, 7.379, 5.673], [8.678, 5.124, 7.566], [2.656, 1.74, 9.846], [6.896, 4.693, 11.048], [1.629, 8.667, 6.394], [0.156, 6.023, 11.977], [0.907, 9.103, 12.84], [1.967, 8.764, 9.562], [6.072, 2.322, 12.695], [1.655, 8.47, 8.02], [7.398, 9.168, 8.482], [3.084, 6.616, 11.468], [7.44, 9.243, 11.611], [5.598, 6.288, 13.958], [3.836, 0.393, 6.251], [2.869, 3.189, 7.481], [1.777, 5.873, 12.115], [0.127, 3.354, 7.785], [5.302, 7.7, 13.153], [7.943, 5.652, 6.202], [7.91, 9.407, 5.382], [0.671, 9.488, 10.266], [6.96, 10.434, 7.562], [2.442, 7.372, 10.207], [5.672, 6.67, 7.846], [6.789, 10.482, 5.941], [5.194, 10.15, 5.701], [3.247, 9.692, 9.807], [6.686, 10.473, 12.281], [5.534, 3.272, 6.608], [10.431, 8.874, 11.575], [0.074, 8.82, 5.906], [6.182, 8.06, 8.542], [6.534, 6.389, 6.515], [7.602, 4.289, 5.33], [2.514, 9.981, 5.999], [3.943, 3.288, 6.252], [5.042, 0.892, 10.497], [9.007, 8.393, 6.108], [5.429, 0.953, 12.082], [3.984, 0.674, 7.857], [2.973, 6.073, 6.42], [8.116, 2.613, 7.233], [3.692, 1.853, 5.497], [8.476, 3.141, 12.369], [1.94, 4.243, 9.538], [9.042, 3.619, 8.081], [3.614, 4.779, 5.598], [7.008, 1.477, 5.297], [4.391, 5.763, 11.019], [8.846, 6.849, 5.555], [7.788, 6.139, 15.518], [6.832, 3.758, 14.647], [8.65, 8.45, 7.706], [5.913, 5.393, 8.814], [3.784, 0.657, 9.465], [8.319, 1.808, 14.572], [7.441, 2.693, 13.516], [2.974, 3.259, 10.349], [5.466, 4.82, 10.251], [10.273, 7.337, 11.139], [4.568, 3.504, 9.976], [7.038, 2.917, 6.067], [7.634, 9.491, 10.021], [1.665, 5.462, 7.171], [4.185, 0.587, 13.067], [0.393, 6.432, 24.375], [8.963, 6.429, 20.669], [2.473, 4.648, 20.189], [8.033, 8.173, 22.366], [5.313, 1.177, 22.562], [-0.144, 8.094, 15.085], [8.077, 2.921, 24.321], [3.774, 8.113, 18.713], [0.388, 2.932, 24.38], [2.716, 1.211, 20.266], [2.428, 8.21, 20.142], [-0.074, 6.412, 18.899], [4.936, 6.454, 18.83], [0.386, 9.934, 24.382], [6.785, 4.672, 23.948], [7.983, 8.329, 20.25], [3.513, 1.426, 15.486], [6.776, 2.775, 20.402], [6.083, 0.796, 15.306], [6.33, 7.787, 19.22], [8.033, 4.67, 22.363], [8.077, 9.918, 24.327], [5.312, 4.677, 22.558], [1.535, 8.183, 23.952], [0.062, 1.18, 22.564], [10.309, 3.019, 18.764], [2.783, 8.188, 22.366], [4.002, 3.012, 20.724], [9.106, 8.106, 18.628], [8.033, 1.169, 22.368], [5.312, 8.18, 22.56], [9.267, 2.978, 20.702], [5.324, 3.057, 19.047], [0.06, 8.182, 22.566], [4.197, 2.928, 22.847], [6.784, 8.173, 23.951], [9.269, 9.87, 20.753], [1.557, 10.149, 19.828], [1.533, 1.182, 23.956], [8.082, 6.417, 24.321], [9.448, 2.927, 22.85], [6.582, 1.393, 18.213], [5.636, 2.926, 24.375], [2.828, 9.934, 24.326], [5.337, 6.257, 16.761], [1.44, 2.762, 20.139], [7.928, 4.563, 20.324], [10.357, 2.18, 15.526], [7.159, 2.207, 16.434], [9.457, 1.137, 18.909], [6.211, 4.993, 19.441], [8.012, 1.123, 20.241], [2.784, 4.68, 22.362], [2.834, 6.432, 24.316], [2.831, 2.935, 24.324], [9.45, 6.426, 22.849], [3.854, 1.562, 18.585], [1.167, 4.67, 18.55], [3.898, 6.333, 20.627], [9.446, 9.929, 22.853], [6.782, 1.172, 23.953], [4.598, 9.681, 16.734], [5.64, 6.426, 24.372], [4.2, 6.429, 22.844], [1.174, 7.961, 18.56], [0.062, 4.677, 22.564], [9.678, 4.237, 15.092], [6.812, 10.054, 20.256], [1.538, 4.68, 23.95], [4.196, 9.93, 22.851], [5.635, 9.925, 24.379], [2.783, 1.186, 22.369], [2.456, 9.476, 15.075], [4.545, 10.415, 15.166], [9.528, 5.986, 15.251], [4.094, 4.408, 15.196], [10.363, 6.207, 16.802], [9.094, 4.69, 18.738], [5.66, 5.135, 15.421], [3.81, 7.627, 12.52], [9.783, 4.921, 11.189], [5.89, 3.655, 16.986], [3.938, 9.98, 20.702], [10.418, 10.515, 16.123], [1.317, 6.37, 20.476], [5.209, 8.886, 14.238], [0.744, 9.593, 14.68], [8.974, 9.33, 12.117], [3.783, 4.524, 18.548], [2.794, 3.158, 16.834], [10.031, 6.216, 13.45], [8.962, 2.67, 16.996], [-0.023, 9.799, 18.32], [5.178, 9.872, 18.874], [2.476, 2.045, 13.511], [0.611, 0.916, 13.951], [0.974, 2.126, 17.323], [1.517, 3.201, 15.05]]}, "notes_on_the_results": {"known_limit": "Where our DFT code holds a lanthanide's 4f shell in the core, it uses pslibrary's PAW files with an added f projector. That projector was set by agreement with VASP, so a repeat in VASP isn't wholly independent. "}, "run_times": ["melt and quench of 2 cells with the learned potential PET-MAD, 64 runs (170 atoms): 2,054 to 5,430 s each on 4 vCPUs (AMD EPYC, Intel Xeon).", "r²SCAN relaxation in our DFT code, 128 runs (170 atoms): 115 to 960 s each on 16 vCPUs (AMD EPYC, Intel Xeon).", "HSE06 single point in our DFT code, 4 runs (170 atoms): 704 to 1,156 s each on 16 vCPUs (AMD EPYC, Intel Xeon)."]}